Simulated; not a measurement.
{"kind": "the pinning of a ferroelectric domain wall by a point defect", "material": "HfO₂", "phase": "the polar orthorhombic phase (Pca2₁), with its long axis a, its polar and spacer layers of oxygen stacked along b, and its polar axis c. Its non-polar parent is taken as the cubic fluorite", "condition": "on its own relaxed lattice", "wall": "180° wall on (010), with the tetragonal pattern reversed and the polar layers in register, which is locally Pbca", "domains": "B is A under the operation (a,b,−c) about a cation's site of the cubic fluorite. The tetragonal pattern is the oxygen columns' alternating shift along a.", "route": "As the wall moves, the threefold oxygens pass through the cations' plane, into the next tetrahedron along c. A layer that is half switched shears towards the monoclinic phase, and isn't counted as a form of this wall.", "defect": "Gd in place of Hf paired with a vacancy of O, with a charge of +1", "site": "at (0, 0, 0) and (0.25, −0.25, −0.25) of the non-polar parent's cell. The oxygen's site has 3 cation neighbours in A and 3 in B", "method": "Plane-wave PAW DFT at 0 K, with no applied field and no zero-point energy, in our DFT code, whose builds are named with the runs below. The main method is r²SCAN+rVV10, on whose forces the structures were relaxed. The periodic cell has 168 sites and two walls, and is 35 Å long. Its vectors are held at the clean cell's, midway through a step. The defect repeats every 7.3 Å along the wall, one to 53 Å², and every energy is for that area. A uniform background balances its charge, with no correction. Its images make a charged sheet, whose field can attract a wall that is more polarisable than a domain. One wall was put at 4 places, 5.0 Å apart. At each, the defect began on its own site, wherever the switching had carried that, and its diffusion wasn't searched. Deep in a domain the defect lies 11.9 Å or more from either wall. Each time DFT relaxed it, the learned potential PET-MAD then relaxed 11 shaken copies, and DFT tried the lowest other forms that it found, and those from the wall's other places, if any. PET-MAD also relaxed up to 24 starts each time with one nearby oxygen moved by about 1 Å. DFT tried up to three low forms from those, and any like forms from the other places, short of a hop, which lowered none of the structures. Switching carries one part of the defect along, and a wall that leaves it behind wasn't calculated. A wall's stated distance leaves out any slide or lean of under a fifth of a step. At its lowest place, the host's moves and any empty site count from a clean cell whose wall lies only about there, which can shift them by 0.1 Å or more. A climbing elastic band joins each place to the next. It began on the clean wall's path, and on another too where PET-MAD found a lower one from other orders of the moving rows. The values in r²SCAN, PBEsol, LDA and HSE06 are single points on the main method's structures, stretched to each one's own lattice, which tend to agree better than separate relaxations would. Our DFT code's energies are on a shifted 2×2×1 k-mesh, at a cutoff of 540 eV (510 in HSE06). Its search for lower electronic states was on for each of those points, which were closed shells, without spin. Gd's 4f shell is held in the core, as in a 3+ ion.", "numerical_checks": "For 55 cases in AlN, GaN and ZnO, a cell of 1.5 or 2 times the area, with longer columns, changed 54 bindings by 0.012 eV on average (7% of their mean size, and 0.15 eV at most, though some under 0.04 eV rose by half or more), and one by 0.22 eV, or 46% (GaN's N vacancy with a charge of +3, which took another form in the wider cell). But the barrier through the defect, less the clean wall's, fell in 46 of the 47 that have one, on average by about 100% of its mean size, and in nine enough to change its sign. For three defects in PbTiO₃, at 2.25 times the area, those two changes were 27% and 87%. For six at HfO₂'s Pbca wall, at twice the area, they were 7% and 104%, and for a charged vacancy the second changed sign. At another of HfO₂'s (010) walls three bindings fell by 8 to 38%, most for a charged vacancy that had held the wall partway through a step. So barriers, and such bindings, hold only for the cell that is named. Other walls of fluorites, and the niobates, hadn't been compared so. In 16 cases VASP's bindings on the same structures differed by 4% on average. Three times as many shaken copies changed none of 15 defects in AlN, HfO₂ and PbTiO₃ by over 1 meV, but shakes can miss a lower form altogether. Only fluorites can have had such starts, and the method says if they did. ", "series": ["The 180° wall on (010), with the tetragonal pattern reversed and the polar layers in register, which is locally Pbca, moving so that the threefold oxygens pass through the cations' plane, into the next tetrahedron along c, in HfO₂, on its own relaxed lattice, with a defect at (0, 0, 0) and (0.25, −0.25, −0.25) of the non-polar parent's cell, in a supercell of 168 sites, changing the defect", "The 180° wall on (010), with the tetragonal pattern reversed and the polar layers in register, which is locally Pbca, moving so that the threefold oxygens pass through the cations' plane, into the next tetrahedron along c, with Gd in place of a cation paired with a vacancy of O, with a charge of +1, at (0, 0, 0) and (0.25, −0.25, −0.25) of the non-polar parent's cell, in a supercell of 168 sites, changing the crystal"], "lab_check": "No measured wall energy, barrier or binding energy was found for HfO₂ or ZrO₂, so these values are unchecked. Of the first twelve 180° walls calculated in Hf₀.₅Zr₀.₅O₂, the main method's lowest is the one that is locally Pbca, which is the one that has been imaged (PMC8814215). That is a weak test, since earlier calculations agree. A preprint's line scans find more La at two of HfO₂'s walls than in the domains (arXiv:2603.15041), and our mark, set beforehand, was that La paired with a vacancy binds by over 0.05 eV at more than half of the walls. It does so at four of the six that were calculated, one of them by only 0.07 eV, and the other two give no binding, since the vacancy hops. That too is weak, as it tests only a sign, and our rule for telling a hop was settled after those runs.", "doubts": ["Some of these results are doubtful; see the notes after them."], "frame": "The wall lies in the xy plane, with the domain A above it and B below, and a step moves it upwards, so that B grows. From the non-polar parent, A's cations are shifted against its anions towards +x, and B's towards −x, and at a 90° wall both towards +z as well. A row is a line of atoms along x.", "meanings": "The binding energy is how far the lowest of the wall's places lies below the defect deep in the domain that it prefers. It's about zero or negative for a defect that repels the wall. It's counted from the named site, and another may be far lower even in a domain. The highest climb is the largest rise from any place to a later one as the wall passes, where steps beyond those calculated are taken to have the clean barrier.", "binding_energy_eV": {"r²SCAN+rVV10": -0.059, "r²SCAN": -0.062, "PBEsol": -0.055, "LDA": -0.053, "HSE06": -0.062}, "energy_deep_in_B_less_that_deep_in_A_eV": {"r²SCAN+rVV10": -0.242, "r²SCAN": -0.219, "PBEsol": -0.198, "LDA": -0.242, "HSE06": -0.252}, "clean_wall's_barrier_eV": {"r²SCAN+rVV10": 0.826, "r²SCAN": 0.856, "PBEsol": 0.806, "LDA": 0.84, "HSE06": 0.93}, "barrier_of_the_step_through_the_defect_upwards_and_downwards_eV": {"r²SCAN+rVV10": [1.259, 1.056], "r²SCAN": [1.266, 1.121], "PBEsol": [1.204, 1.003], "LDA": [1.271, 0.978], "HSE06": [1.335, 1.203]}, "highest_climb_to_pass_the_defect_upwards_and_downwards_eV": {"r²SCAN+rVV10": [1.296, 1.533], "r²SCAN": [1.294, 1.507], "PBEsol": [1.228, 1.421], "LDA": [1.304, 1.541], "HSE06": [1.371, 1.618]}, "agreement": "The methods agree on the sign of the defect's binding energy to the wall, and span 15% of the largest value. The methods agree on the sign of the barrier of the step through the defect, as the mean of its two directions, less the clean wall's, and span 16% of the largest value. The methods agree on the sign of the highest climb to pass the defect, in the harder direction, less the clean wall's barrier, and span 13% of the largest value.", "as_the_wall_passes": {"states": ["defect deep in A", "wall 8.1 Å below the pair's middle", "top of band 1", "wall 3.1 Å below the pair's middle", "top of band 2", "wall 1.9 Å above the pair's middle", "top of band 3", "wall 6.9 Å above the pair's middle, in a changed form", "defect deep in B, in a changed form"], "energies_eV": {"r²SCAN+rVV10": [0.0, -0.005, 0.815, 0.032, 1.291, 0.235, 1.215, -0.183, -0.242], "r²SCAN": [0.0, -0.006, 0.843, 0.022, 1.288, 0.167, 1.195, -0.157, -0.219], "PBEsol": [0.0, -0.006, 0.789, 0.019, 1.223, 0.219, 1.145, -0.143, -0.198], "LDA": [0.0, -0.005, 0.823, 0.029, 1.299, 0.321, 1.244, -0.189, -0.242], "HSE06": [0.0, -0.005, 0.919, 0.031, 1.366, 0.163, 1.264, -0.19, -0.252]}}, "in_r²SCAN+rVV10": {"clean_wall_energy_mJ_per_m2": -39, "single_domain": {"lattice_Å": {"a": 5.231, "b": 5.018, "c": 5.043}, "change_of_polarisation_as_the_wall_passes_by_Berry_phases_µC_per_cm2": 136.1}, "deep_in_A": {"Gd in place of Hf": {"distances_to_the_nearest_counter_ions_Å": [2.19, 2.23, 2.24, 2.29, 2.3, 2.31, 2.67, 3.56], "Bader_charge": 2.2}, "a vacancy of O": {"distances_of_the_nearest_counter_ions_from_the_empty_site_Å": [2.13, 2.26, 2.4, 3.28]}, "from_the_first_part_to_the_second_Å": [-1.82, 0.59, -0.93], "furthest_move_of_a_host_atom": "O, by 0.53 Å"}, "deep_in_B": {"Gd in place of Hf": {"distances_to_the_nearest_counter_ions_Å": [2.27, 2.31, 2.32, 2.35, 2.42, 2.42, 2.44, 2.5], "Bader_charge": 2.23}, "a vacancy of O": {"distances_of_the_nearest_counter_ions_from_the_empty_site_Å": [2.17, 2.18, 2.41, 3.33]}, "from_the_first_part_to_the_second_Å": [-3.22, 0.6, -0.88], "furthest_move_of_a_host_atom": "O, by 1.28 Å"}, "at_the_lowest_of_the_wall's_places": {"Gd in place of Hf": {"distances_to_the_nearest_counter_ions_Å": [2.26, 2.31, 2.31, 2.35, 2.41, 2.42, 2.44, 2.5], "Bader_charge": 2.23}, "a vacancy of O": {"distances_of_the_nearest_counter_ions_from_the_empty_site_Å": [2.17, 2.18, 2.4, 3.34]}, "from_the_first_part_to_the_second_Å": [-3.21, 0.6, -0.87], "furthest_move_of_a_host_atom": "O, by 1.29 Å"}}, "from_the_last_filled_level_to_the_first_empty_one_on_the_k-mesh_deep_in_A_deep_in_B_and_at_the_lowest_place_eV": {"about": "The charged sheet bends the bands across this cell, which can narrow these by 1 eV or more, and in a squat cell its images can widen them. So they're neither the crystal's gap nor a lone defect's level.", "r²SCAN+rVV10": [3.85, 4.54, 4.51], "HSE06": [4.89, 5.64, 5.61], "with_the_walls_and_no_defect": {"r²SCAN+rVV10": 5.1, "HSE06": 6.25}}, "structure_in_r²SCAN+rVV10": {"about": "The atoms within 3.9 Å of the first-named part of the defect at the lowest of the wall's places, in Å from it.", "atoms": ["Gd 0.000 0.000 0.000", "O 1.459 -1.239 1.210", "O -1.271 1.227 1.488", "O -1.096 -1.629 1.224", "O 1.531 1.271 -1.245", "O -1.393 1.493 -1.287", "O 1.389 1.346 1.454", "O -1.484 -1.348 -1.396", "O 1.223 -1.694 -1.373", "Hf -2.330 -0.292 2.480", "Hf 2.369 -0.197 -2.578", "O -0.542 -0.789 3.437", "Hf -2.422 2.644 0.098", "Hf 2.732 2.346 0.160", "Hf 0.205 -2.611 2.480", "Hf -0.161 -2.570 -2.589", "Hf 0.145 2.633 2.526", "Hf 2.634 -0.221 2.552", "Hf -0.081 2.671 -2.535", "Hf 2.621 -2.587 0.098", "Hf -2.311 -2.885 0.160", "Hf -2.544 -0.262 -2.754"]}, "notes_on_the_results": {"doubts": ["Deep in B the defect shifted 1 of the rows beside it by over a third of a reversal.", "In 2 of the 6 relaxed structures, which are marked below, a host atom lies over 1 Å from its place in the clean cell, so the defect has changed its form there. Any value that rests on them includes that change, which in so narrow a cell can take in a whole layer of oxygen. Such a layer can be half reversed, so the wall's stated distances are then only nominal, a lower form at one place may have been refused as another's, and one step's barrier isn't like for like with other defects'.", "Deep in A the search also found a form that is 0.42 eV lower in r²SCAN+rVV10. It isn't counted, since an atom had hopped or too much of the host had moved, so the form that is counted is only metastable.", "Band 3 has more humps than its images resolve, so a lower form or path may have been missed."]}, "run_times": ["r²SCAN+rVV10 relaxation of the unit cell in our DFT code, with starts or steps proposed by the learned potential PET-MAD, and its Berry phases (12 atoms): 73 s on 8 vCPUs (AMD EPYC).", "r²SCAN+rVV10 relaxations and elastic bands of a clean wall in our DFT code, with starts or steps proposed by the learned potential PET-MAD (84 atoms): 2,595 s on 8 vCPUs (AMD EPYC).", "r²SCAN+rVV10 single points in our DFT code, with a search for lower electronic states, 2 runs (84 to 168 atoms): 558 to 1,245 s each on 8 vCPUs (AMD EPYC).", "r²SCAN+rVV10 relaxations and elastic bands of the clean wall in the defect's cell, in our DFT code, with starts or steps proposed by the learned potential PET-MAD (168 atoms): 2,444 s on 16 vCPUs (AMD EPYC).", "r²SCAN+rVV10 relaxations of the defect with the wall at one place, in our DFT code, with starts or steps proposed by the learned potential PET-MAD, 6 runs (167 atoms): 374 to 946 s each on 16 vCPUs (AMD EPYC, Intel Xeon).", "r²SCAN+rVV10 relaxations in our DFT code, where the defect's forms at the wall's places differed, from each other's, 2 runs (167 atoms): 940 to 2,003 s each on 16 vCPUs (Intel Xeon).", "a search by the learned potential PET-MAD for forms of the defect with one anion moved far, and r²SCAN+rVV10 relaxations in our DFT code of any low ones, 6 runs (167 atoms): 182 to 607 s each on 16 vCPUs (Intel Xeon).", "r²SCAN+rVV10 elastic bands of one step of the wall, in our DFT code, with starts or steps proposed by the learned potential PET-MAD, 3 runs (167 atoms): 2,551 to 5,826 s each on 16 vCPUs (Intel Xeon).", "r²SCAN relaxation of the unit cell in our DFT code, with starts or steps proposed by the learned potential PET-MAD, and its Berry phases (12 atoms): 61 s on 8 vCPUs (AMD EPYC).", "r²SCAN single points in our DFT code, with a search for lower electronic states (168 atoms): 1,211 s on 8 vCPUs (AMD EPYC).", "PBEsol relaxation of the unit cell in our DFT code, with starts or steps proposed by the learned potential PET-MAD, and its Berry phases (12 atoms): 63 s on 8 vCPUs (AMD EPYC).", "PBEsol single points in our DFT code, with a search for lower electronic states (168 atoms): 417 s on 8 vCPUs (AMD EPYC).", "LDA relaxation of the unit cell in our DFT code, with starts or steps proposed by the learned potential PET-MAD, and its Berry phases (12 atoms): 55 s on 8 vCPUs (AMD EPYC).", "LDA single points in our DFT code, with a search for lower electronic states (168 atoms): 275 s on 8 vCPUs (AMD EPYC).", "HSE06 relaxation of the unit cell in our DFT code, with starts or steps proposed by the learned potential PET-MAD (12 atoms): 63 s on 8 vCPUs (AMD EPYC).", "HSE06 single points in our DFT code, with a search for lower electronic states (168 atoms): 107 s on one H200.", "r²SCAN+rVV10 single points in our DFT code, with a search for lower electronic states (167 atoms): 1,858 s on 16 vCPUs (Intel Xeon).", "r²SCAN single points in our DFT code, with a search for lower electronic states (167 atoms): 4,815 s on 16 vCPUs (Intel Xeon).", "PBEsol single points in our DFT code, with a search for lower electronic states (167 atoms): 1,649 s on 16 vCPUs (Intel Xeon).", "LDA single points in our DFT code, with a search for lower electronic states (167 atoms): 3,223 s on 16 vCPUs (Intel Xeon).", "HSE06 single points in our DFT code, with a search for lower electronic states (167 atoms): 11,408 s on 16 vCPUs (AMD EPYC)."]}